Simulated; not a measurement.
{"formula": "BaLa2ZnO5", "space_group": "I4/mcm", "property": "point defect", "of": {"defect": "Zn vacancy"}, "method": {"name": "r²SCAN supercell at one k-point, searched from several starting structures in PBEsol, corrected for its size, and set against HSE06's band edges", "program": "VASP 6.6.1, with our DFT code for the band edges and the permittivity, and pydefect 0.10.1 for the correction", "known_error": "This sort of defect wasn't checked systematically, but donors' levels deeper than 0.1 eV were 0.4 eV from measured ones on average, and anion vacancies' 0.6 eV; formation energies were 0.5 eV off for Schottky and Frenkel pairs, nearly all in halides, and a like calculation of neutral oxygen vacancies was 0.8 eV off."}, "notes": ["Charges from +2 to −2 were calculated, in a supercell of 72 atoms whose images lie 9.8 Å apart. There, at one mean-value k-point, away from Γ, VASP relaxed 29 defect structures with PBEsol, and then, with r²SCAN, the best at each charge that the defect held. A relaxation stops, often at its first step in the second functional, once it is predicted to gain under 4 meV more in the first or 8 meV in the second, and that gain is counted. One that runs out of steps may have up to 50 meV left. The size correction (after Kumagai and Oba) uses a static permittivity of 25 to 34 by axis.", "The remaining notes are on the crystal's structure and ground state.", "The gap in r²SCAN is typically 20 to 30% too narrow, by our tests."], "caution": "Some of these results are doubtful; see the notes after them.", "values": {"host_band_gap_eV": 4.65, "stable_charges": [2, 0, -2], "further_charges_may_be_stable": true, "transition_levels": [{"charges": "+2/0", "above_valence_band_eV": 0.81, "below_conduction_band_eV": 3.84}, {"charges": "0/-2", "above_valence_band_eV": 0.99, "below_conduction_band_eV": 3.67}], "formation_energy_with_fermi_level_at_valence_band_top_eV": {"+2": 1.22, "0": 2.84, "-2": 4.81}, "formation_energy_with_fermi_level_in_mid_gap_eV": 0.16, "growth_for_these_energies": {"favours_the_defect": "most", "chemical_potentials_from_elements_at_0_K_eV": {"Zn": -2.5}, "in_equilibrium_with": ["O₂ gas at 1000 K and 1 bar", "solid BaLa₂O₄ from the Materials Project"]}, "opposite_growth": {"chemical_potentials_from_elements_at_0_K_eV": {"Zn": -0.03}, "in_equilibrium_with": ["solid La₂O₃ from the Materials Project", "solid BaZn₁₃ from the Materials Project", "solid ZnO from the Materials Project"], "adds_to_formation_energy_eV": 2.48}}, "structure": {"cell": {"a": 6.905, "c": 11.588}, "sites": [["Ba", "4a", 0, 0, 0.25], ["La", "8h", 0.1747, 0.6747, 0], ["Zn", "4b", 0, 0.5, 0.25], ["O", "4c", 0, 0, 0], ["O", "16l", 0.1452, 0.6452, 0.3661]], "relaxed_in": "r²SCAN", "starting_structure": "a measured one from the Crystallography Open Database"}, "ground_state": {"method": "r²SCAN", "program": "our DFT code", "energy_above_hull_meV_per_atom": 0, "magnetic_order": "none"}, "notes_on_the_results": {"notes": ["Aligned by the mean electrostatic potential, HSE06's valence-band top lies 0.75 eV below r²SCAN's, and its conduction-band bottom 0.29 eV above r²SCAN's, whose gap is 3.61 eV with the supercell's settings. Unless it is said below, a deep level stays put while those edges move, so its depth changes by that edge's shift.", "The level (+2/0) is where those two charges cross, but the charge +1 may be stable between them, since its electron might trap itself in so polar a crystal, and no distortion that would trap it was calculated. The charge of 0 may not be stable at all, since the state at a charge of +1 may lie lower. The level (0/−2) takes more than one electron at once, but there the charge −1 lies 0.06 eV higher with its hole self-trapped (and its self-interaction taken out), so near that a negative U isn't shown.", "At a charge of −2, its 4 nearest O (at first 1.95 Å away) move about 0.15 Å outwards. At a charge of 0, its 4 nearest O (at first 1.95 Å away) move by up to 0.2 Å outwards and 0.4 Å inwards, and two O have formed a bond of 1.51 Å. At a charge of +2, its 4 nearest O (at first 1.95 Å away) move about 0.4 Å inwards, and 4 atoms have between them formed 2 O–O bonds of 1.51 Å.", "The following capture's numbers are only for information, and aren't settled, since one of its two states is never stable. At a charge of −1 the defect can capture an electron from the conduction-band bottom, which frees 3.73 eV. The atoms then move, by 2.8 amu^½ Å in mass-weighted distance, and give 1.05 eV to phonons, so the emission peaks at 2.68 eV. Of that relaxation, 0.33 eV is the correction for the cell's size, mostly for the ions' polarisation beyond it. The motion and its forces are only those within the cell. By the forces that set off that motion, the phonons' mean energy is 50 meV, and so the Huang–Rhys factor is 21. That makes the band 0.54 eV wide at half its height in the cold, and 0.62 eV at 300 K. The two states' parabolas cross 1.7 eV up, which is the classical barrier to capture without light. Any error in HSE06's gap passes into these energies. This capture is at the level (−1/−2), 0.92 eV above the valence-band top and 3.73 eV below the conduction-band bottom. That isn't among the levels above, since the state at a charge of −1 misses being stable by 0.06 eV where it comes nearest. In that state the hole traps itself. It is shared by two O, which close from 2.91 to 2.53 Å and hold 40% of its orbital each.", "At a charge of +1 at least one starting structure didn't settle, or rearranged the whole cell, and is left out. At a charge of 0 or above, the vacancy's holes can bond the anions around it in many ways. So further starting structures brought those anions together, or moved one towards the empty site. The most promising new structures, if any, were also relaxed in r²SCAN, and count where it finds them clearly lower. A still lower one isn't ruled out. Much of the conduction-band bottom lies on La, whose 4f levels r²SCAN misplaces, so the defect's levels are less sure than usual.", "These further numbers aren't settled. A state at a charge of +1 isn't counted, since this method can't put a further, loosely held hole on the same footing as the trapped first one. If it is counted, then by r²SCAN's own states, at +2, +1, 0, −1 and −2, without the trapped one, the metastable (+2/+1) lies 0.84 eV above the valence-band top.", "With the Fermi level at the valence-band top, the formation energy is 3.88 eV at a charge of −1. By these runs that charge is never stable.", "O₂ is taken as no richer than at 1000 K and 1 bar, and all else is at 0 K. With the Fermi level less than 2.25 eV below the conduction-band bottom its energy is below zero, so it would form until it had pushed the Fermi level back.", "HSE06 often makes so wide a gap too narrow, by a few tenths of an eV or, in the widest, by over 2 eV, so levels may lie further from one edge or both than is given, and one just inside the true gap may be missed. The edges' error also passes into the formation energies of charged states, and of those with a shallow or localised carrier."]}, "run_times": {"this_property": ["Our DFT code, r²SCAN single point (18 atoms, 32 k-points): 10 s on 4 vCPUs (AMD EPYC).", "Our DFT code, HSE06 single point with band energies (18 atoms, 16 k-points, bands at 1 k-point): 37 s on 16 vCPUs (AMD EPYC).", "Our DFT code, r²SCAN single point with band energies (18 atoms, 75 k-points, bands at 4 k-points): 11 s on 4 vCPUs (AMD EPYC).", "Our DFT code, r²SCAN DFPT Γ-point phonons, permittivity and Born charges with their ground state (18 atoms, 32 k-points, further k-points of its own for the field's response): 23 s on 16 vCPUs (AMD EPYC).", "pydefect, finite-size charge corrections, 31 runs: 2 to 4 s each on 4 vCPUs, summing to 80 s.", "Its runs, timed or not, include those on the perfect crystal, and any on an element, but not those behind its hull of competing phases."]}}